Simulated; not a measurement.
{"material": "amorphous SiO₂/largely crystalline HfO₂ with an oxide layer of 75% Zr and 25% La", "family": "dipole layers between amorphous silica and largely crystalline hafnia", "design": {"dopant": "La", "codopant": "Zr", "share": 75}, "added_cations_1e14_per_cm2": {"La": 1.81, "Zr": 5.44}, "method": "Learned potentials made this structure. NEP89 quenched the two films, and PET-MAD relaxed them, and then, with every mass set to 25 u, melted the middle of the stack at 5000 K, held it at 3200 K for 4.5 ps, cooled it to 1400 K in 9 ps and then to 100 K, and relaxed it. r²SCAN at 500 eV (PAW, Γ point, dipole correction) then relaxed it for up to 12 steps, towards 0.12 eV/Å. Atoms tagged 0 stayed where the potentials put them, and those tagged 2 moved as one body. The undoped stacks' and crystalline oxides' values were calculated beforehand in the DFT code, with the same PAW files. A threshold shift is the vacuum step of a blank, which is the same stack with a layer of HfO₂, less this stack's.", "check_against_measurements": "This method missed its check: for six elements, differences between mean shifts were 0.32 V off, where 0.25 was allowed and predicting no change gives 0.44. That supports a large change's direction, and not its size. The other quantities are unchecked. No measured shift was compared for Zr.", "limits": "There is no silicon channel, gate metal or fixed charge, and the layer was put at the interface by hand. The potentials have no explicit long-range electrostatics. PET-MAD's energies favour large dipoles more than r²SCAN's do, so it probably exaggerates differences between layers. The slab's free faces can set its gap. The melt's height is fixed by an assumed volume for each oxide, which the added thickness mostly repeats.", "note": "This is one small glass. Its step scatters from glass to glass by 0.6 to 1.2 V, depending on the layer, so only the mean of many is a prediction. A state's shares are as the DFT code divides it among the atoms, and another division would give other shares.", "zero_of_the_shifts": "The blank only adds HfO₂ to HfO₂, which should shift nothing, yet its vacuum step lies 0.26 ± 0.05 V from that of the stack with no layer, for an unknown cause. So the zero of these shifts is unsure by about that much, and those from the blank were mostly more negative than the measured ones. This layer's mean shift is negative from the blank and positive from the stack with no layer, so the calculation doesn't show which way it moves a threshold.", "threshold_shift_of_all_cells_V": {"mean": -0.254, "standard_error": 0.067, "cells": 128, "mean_from_the_stack_with_no_layer": 0.01}, "r2SCAN": {"vacuum_step_hafnia_less_silica_eV": -0.897, "slab_gap_eV": 4.084, "highest_filled_state_shares": {"O": 0.95, "Si": 0.0, "Hf": 0.03, "Zr": 0.02, "La": 0.0}, "lowest_empty_state_shares": {"O": 0.41, "Si": 0.0, "Hf": 0.56, "Zr": 0.03, "La": 0.01}, "threshold_shift_V": -0.696, "largest_force_left_eV_per_angstrom": 0.108, "dopants": {"La": {"effective_coordination_number": 5.55, "oxygen_bond_angstrom": 2.42, "share_of_its_oxygens_on_Si": 0.33, "share_of_its_oxygens_on_Hf": 0.75}, "Zr": {"effective_coordination_number": 5.04, "oxygen_bond_angstrom": 2.065, "share_of_its_oxygens_on_Si": 0.26, "share_of_its_oxygens_on_Hf": 0.78}}, "Si_O_Si_bridges": 39, "oxygens_on_one_Si": 18, "O_O_bonds": 0}, "structure_from_the_learned_potentials": {"cell_angstrom": [10.5, 10.5, 29.0], "elements": "O O O Si O O Si O O Si Si Si O O Si Si O Si O Si O Si Si Si O O Si O Si O O O Si Si O O Si O O Si O O Si O O O O O O O O O O Si O Si Si O O Si O O O O O O O O Si O O O O O O O Hf Hf Hf Hf Hf Hf O Hf O Hf O O O O Hf O Hf O O O Hf O O Hf O O O O O O Hf Hf O O O O Hf Hf O O O O O O O O O O Hf O O O O O Hf Hf Hf Hf O Hf O Hf O O O O O Hf Zr Zr O Zr O O O O O O O O O O La La O Zr O Zr O O Zr", "tags": "10010000100000111011110111110010001010000100001011110011000110000111010121122221211111121222112222112211111121212121211121222121221122221212122111111111111111111111111", "positions_angstrom": [[0.692, 1.389, 12.159], [1.394, 6.51, 7.3], [8.62, 4.161, 5.043], [2.002, 8.235, 13.632], [8.257, 10.079, 8.583], [5.277, 7.773, 5.515], [3.845, 8.242, 6.083], [9.301, 0.424, 6.481], [5.356, 8.148, 10.086], [4.896, 7.31, 8.793], [1.675, 0.043, 8.668], [8.517, 4.153, 8.171], [9.757, 8.275, 7.214], [2.667, 0.768, 7.631], [8.509, 10.198, 10.23], [7.178, 2.374, 10.858], [7.969, 3.448, 11.745], [6.628, 7.547, 6.369], [4.214, 5.912, 9.231], [0.891, 10.419, 11.517], [4.164, 1.973, 9.876], [6.669, 7.983, 11.063], [4.367, 3.67, 6.086], [4.642, 9.87, 16.627], [10.004, 9.835, 10.793], [9.826, 5.683, 11.669], [9.234, 6.27, 10.297], [6.449, 2.805, 15.624], [2.022, 5.938, 5.918], [6.277, 7.185, 7.935], [9.152, 4.506, 17.345], [3.202, 4.806, 5.951], [3.911, 0.792, 6.621], [8.727, 9.536, 7.132], [6.543, 2.718, 9.387], [3.847, 7.892, 7.687], [9.316, 0.955, 15.102], [3.892, 2.138, 5.663], [4.679, 3.568, 7.675], [0.535, 7.675, 8.021], [0.061, 2.708, 6.212], [8.31, 1.257, 10.594], [7.195, 4.681, 5.713], [7.486, 8.92, 6.301], [1.434, 8.998, 8.265], [0.747, 5.16, 5.201], [1.637, 8.453, 15.237], [3.81, 9.864, 5.84], [10.366, 7.014, 9.379], [5.902, 2.035, 11.868], [8.53, 4.568, 14.351], [3.331, 2.178, 12.569], [7.202, 4.192, 7.251], [10.064, 4.243, 5.862], [7.358, 9.456, 11.096], [3.394, 5.163, 10.436], [5.148, 2.332, 8.603], [7.341, 6.294, 5.652], [0.371, 0.977, 8.467], [4.366, 2.541, 11.416], [1.958, 0.066, 10.258], [2.702, 7.331, 5.328], [9.688, 4.899, 7.314], [8.979, 2.593, 8.287], [5.714, 4.137, 5.235], [2.057, 4.384, 10.03], [4.493, 4.151, 11.172], [8.719, 4.843, 9.594], [9.943, 1.676, 7.336], [6.169, 7.282, 12.419], [5.21, 1.019, 7.617], [6.103, 10.46, 16.248], [9.923, 0.942, 23.957], [3.894, 5.534, 17.485], [10.307, 4.684, 20.252], [1.174, 3.335, 21.941], [2.927, 4.752, 22.422], [1.174, 2.089, 23.529], [8.18, 7.334, 23.532], [0.058, 3.085, 16.689], [6.426, 4.753, 22.422], [4.99, 2.95, 19.811], [3.605, 5.658, 14.93], [1.163, 8.826, 19.733], [5.675, 7.518, 19.348], [10.389, 8.378, 16.329], [0.651, 9.307, 17.913], [8.185, 8.583, 21.95], [1.272, 1.805, 17.643], [1.176, 5.862, 22.142], [9.927, 9.998, 22.435], [1.178, 8.584, 21.949], [2.969, 6.97, 16.271], [2.803, 9.982, 20.375], [9.93, 8.63, 23.912], [2.925, 8.632, 23.905], [8.175, 2.087, 23.527], [2.924, 3.385, 23.897], [10.294, 7.36, 19.807], [6.867, 1.5, 17.218], [9.924, 3.383, 23.902], [4.675, 0.614, 22.138], [9.823, 9.984, 20.353], [9.984, 2.171, 19.53], [5.767, 4.739, 19.985], [4.962, 2.816, 17.648], [4.585, 9.152, 19.809], [4.884, 4.239, 15.881], [4.677, 5.866, 22.134], [4.406, 8.289, 16.63], [6.423, 3.384, 23.893], [4.481, 10.449, 18.205], [2.924, 10.0, 22.431], [8.484, 1.083, 19.946], [2.93, 6.19, 23.95], [3.0, 4.675, 20.289], [8.178, 0.61, 22.143], [1.163, 6.757, 17.162], [6.75, 2.071, 19.325], [3.599, 7.993, 13.725], [2.925, 0.944, 23.953], [9.584, 6.871, 14.986], [1.173, 0.612, 22.144], [4.673, 3.34, 21.939], [6.425, 10.001, 22.431], [3.149, 2.179, 19.434], [6.427, 6.19, 23.95], [1.161, 4.24, 18.08], [8.181, 3.335, 21.941], [8.178, 5.863, 22.138], [3.184, 1.677, 17.305], [4.238, 6.023, 19.363], [4.674, 2.09, 23.523], [4.678, 7.336, 23.529], [9.926, 6.188, 23.954], [9.927, 4.75, 22.427], [9.445, 9.89, 15.41], [1.177, 7.335, 23.533], [8.036, 0.086, 18.313], [6.428, 8.632, 23.902], [5.526, 4.452, 13.833], [4.676, 8.588, 21.946], [6.423, 0.943, 23.951], [10.429, 5.486, 13.665], [1.82, 2.586, 13.916], [4.548, 6.275, 13.113], [7.879, 7.112, 10.404], [7.214, 3.202, 13.72], [1.05, 3.96, 12.742], [0.337, 1.622, 15.001], [0.713, 4.2, 15.172], [2.993, 7.654, 19.43], [1.485, 9.415, 12.642], [3.449, 0.219, 15.959], [8.93, 7.19, 17.485], [3.154, 2.898, 15.601], [3.288, 6.262, 11.622], [8.328, 1.479, 13.951], [0.188, 3.315, 10.773], [8.031, 8.339, 19.471], [6.312, 5.626, 16.271], [10.391, 5.782, 18.563], [6.415, 9.94, 20.378], [1.248, 3.116, 19.752], [1.251, 6.853, 13.317], [8.829, 1.83, 16.469], [8.214, 5.758, 16.079]]}, "structure_after_r2SCAN": {"cell_angstrom": [10.5, 10.5, 29.0], "elements": "O O O Si O O Si O O Si Si Si O O Si Si O Si O Si O Si Si Si O O Si O Si O O O Si Si O O Si O O Si O O Si O O O O O O O O O O Si O Si Si O O Si O O O O O O O O Si O O O O O O O Hf Hf Hf Hf Hf Hf O Hf O Hf O O O O Hf O Hf O O O Hf O O Hf O O O O O O Hf Hf O O O O Hf Hf O O O O O O O O O O Hf O O O O O Hf Hf Hf Hf O Hf O Hf O O O O O Hf Zr Zr O Zr O O O O O O O O O O La La O Zr O Zr O O Zr", "tags": "10010000100000111011110111110010001010000100001011110011000110000111010121122221211111121222112222112211111121212121211121222121221122221212122111111111111111111111111", "positions_angstrom": [[0.602, 1.607, 11.986], [1.394, 6.51, 7.3], [8.62, 4.161, 5.043], [1.991, 8.524, 13.52], [8.257, 10.079, 8.583], [5.277, 7.773, 5.515], [3.845, 8.242, 6.083], [9.301, 0.424, 6.481], [5.327, 8.188, 10.073], [4.896, 7.31, 8.793], [1.675, 0.043, 8.668], [8.517, 4.153, 8.171], [9.757, 8.275, 7.214], [2.667, 0.768, 7.631], [8.483, 10.299, 10.21], [7.134, 2.434, 10.855], [7.838, 3.636, 11.638], [6.628, 7.547, 6.369], [4.253, 5.907, 9.204], [0.818, 10.606, 11.448], [4.158, 1.902, 9.846], [6.662, 8.1, 11.026], [4.367, 3.67, 6.086], [4.542, 10.373, 16.356], [9.976, 9.933, 10.742], [9.778, 5.796, 11.621], [9.179, 6.349, 10.247], [6.445, 3.329, 15.549], [2.022, 5.938, 5.918], [6.277, 7.185, 7.935], [9.009, 4.961, 17.151], [3.202, 4.806, 5.951], [3.911, 0.792, 6.621], [8.727, 9.536, 7.132], [6.536, 2.729, 9.361], [3.847, 7.892, 7.687], [9.225, 1.336, 14.936], [3.892, 2.138, 5.663], [4.679, 3.568, 7.675], [0.535, 7.675, 8.021], [0.061, 2.708, 6.212], [8.301, 1.355, 10.601], [7.195, 4.681, 5.713], [7.486, 8.92, 6.301], [1.434, 8.998, 8.265], [0.747, 5.16, 5.201], [1.674, 8.717, 15.133], [3.81, 9.864, 5.84], [10.365, 7.031, 9.367], [5.868, 2.063, 11.855], [8.469, 4.973, 14.17], [3.278, 2.234, 12.521], [7.202, 4.192, 7.251], [10.064, 4.243, 5.862], [7.317, 9.577, 11.063], [3.437, 5.164, 10.404], [5.148, 2.332, 8.603], [7.341, 6.294, 5.652], [0.371, 0.977, 8.467], [4.338, 2.522, 11.364], [1.957, 0.097, 10.253], [2.702, 7.331, 5.328], [9.688, 4.899, 7.314], [8.979, 2.593, 8.287], [5.714, 4.137, 5.235], [2.078, 4.453, 9.948], [4.503, 4.096, 11.036], [8.676, 4.919, 9.554], [9.943, 1.676, 7.336], [6.23, 7.464, 12.427], [5.21, 1.019, 7.617], [5.993, 10.961, 15.949], [9.803, 1.461, 23.718], [3.937, 5.94, 17.466], [10.171, 5.162, 20.062], [1.054, 3.854, 21.702], [2.806, 5.271, 22.183], [1.054, 2.608, 23.29], [8.059, 7.853, 23.293], [-0.101, 3.468, 16.598], [6.306, 5.272, 22.183], [4.932, 3.432, 19.605], [3.537, 6.217, 14.944], [1.057, 9.29, 19.473], [5.612, 8.03, 19.22], [10.331, 8.776, 16.11], [0.544, 9.794, 17.672], [8.065, 9.102, 21.711], [1.229, 2.268, 17.483], [1.055, 6.382, 21.903], [9.806, 10.517, 22.196], [1.057, 9.103, 21.71], [2.912, 7.398, 16.407], [2.7, 10.448, 20.121], [9.809, 9.15, 23.672], [2.805, 9.151, 23.666], [8.055, 2.606, 23.288], [2.803, 3.904, 23.658], [10.161, 7.863, 19.599], [6.748, 1.93, 17.036], [9.804, 3.902, 23.663], [4.554, 1.133, 21.899], [9.746, 10.526, 20.112], [9.847, 2.729, 19.144], [5.738, 5.22, 19.846], [4.885, 3.297, 17.48], [4.499, 9.678, 19.552], [4.834, 4.722, 15.778], [4.557, 6.386, 21.895], [4.329, 8.799, 16.474], [6.302, 3.903, 23.654], [4.454, 11.0, 17.943], [2.803, 10.52, 22.192], [8.42, 1.607, 19.715], [2.81, 6.709, 23.711], [2.878, 5.192, 20.085], [8.057, 1.129, 21.904], [1.036, 7.202, 17.108], [6.68, 2.569, 19.123], [3.588, 8.464, 13.368], [2.804, 1.463, 23.714], [9.61, 7.24, 14.796], [1.053, 1.131, 21.905], [4.552, 3.859, 21.7], [6.304, 10.52, 22.192], [3.078, 2.691, 19.259], [6.306, 6.709, 23.71], [1.028, 4.713, 17.909], [8.061, 3.854, 21.702], [8.057, 6.382, 21.899], [3.123, 2.158, 17.14], [4.212, 6.526, 19.318], [4.553, 2.609, 23.284], [4.558, 7.855, 23.29], [9.806, 6.707, 23.716], [9.806, 5.269, 22.188], [9.351, 10.26, 15.194], [1.057, 7.854, 23.294], [7.92, 0.548, 18.13], [6.308, 9.151, 23.663], [5.375, 4.796, 13.727], [4.556, 9.108, 21.707], [6.302, 1.462, 23.712], [10.466, 5.768, 13.57], [1.837, 2.836, 13.858], [4.49, 6.675, 13.093], [7.854, 7.229, 10.334], [7.131, 3.615, 13.598], [1.107, 4.199, 12.684], [0.247, 1.989, 14.865], [0.617, 4.554, 15.109], [2.922, 8.15, 19.044], [1.311, 9.719, 12.685], [3.31, 0.704, 15.739], [8.826, 7.668, 17.252], [3.133, 3.371, 15.45], [3.343, 6.256, 11.591], [8.223, 1.879, 13.81], [0.186, 3.498, 10.714], [7.941, 8.865, 19.227], [6.224, 6.182, 15.98], [10.218, 6.234, 18.382], [6.273, 10.486, 20.143], [1.161, 3.606, 19.546], [1.294, 7.124, 13.156], [8.727, 2.191, 16.307], [8.137, 6.222, 15.844]]}, "run_times": ["melt and quench of 2 cells with the learned potential PET-MAD, 64 runs (167 atoms): 2,457 to 5,868 s each on 4 vCPUs (AMD EPYC, Intel Xeon).", "r²SCAN relaxation, 128 runs (167 atoms): 83 to 925 s each on 16 vCPUs (AMD EPYC, Intel Xeon).", "HSE06 single point, 4 runs (167 atoms): 431 to 597 s each on 16 vCPUs (AMD EPYC)."]}